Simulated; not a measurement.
{"formula": "Y11Nb3O24", "space_group": "P1", "property": "Pockels effect", "method": {"name": "r²SCAN perturbation theory for χ⁽²⁾, the Raman tensors, the Born charges and the vibrations at Γ, in a clamped cell at 0 K and at low optical frequency", "program": "The DFT code, with our own scripts for combining those by Veithen, Gonze and Ghosez's formula", "known_error": "In our tests on ten bulk crystals with gaps over 1.5 eV in r²SCAN, a main entry was typically 16% from the measured one and 0.6 to 1.3 times it, but three or four times off against films of AlN and GaN, and other entries were rougher."}, "notes": ["r is in Voigt's notation, with x along a and y in the plane of a and b. Symmetry gives the entries that aren't listed, and all change sign in the inverted crystal.", "Each largest value is over all polarisations of the light and directions of the field. The field's sense, which isn't given, is the one that makes r positive, and its parts' signs follow that.", "A field E changes the refractive index n by −n³rE/2.", "The electrons' and the ions' parts are given for the six largest entries only.", "The remaining notes are on the crystal's structure and ground state.", "In a wide-gap oxide of Ti, V, Nb, Ta, Mo or W, the gap in r²SCAN is typically 0 to 15% below the measured edge of absorption, by our tests."], "values": {"largest_r_pm_per_V": 5.21, "largest_n3r_pm_per_V": 44.8, "largest_n3r_over_the_permittivity_along_the_field_pm_per_V": 1.88, "of_the_largest_r": {"light_polarised": "at θ = 30° from z and φ = 100° from x", "field": "at θ = 31° from z and φ = 153° from x", "electrons_part_pm_per_V": 0.14, "ions_part_pm_per_V": 5.07, "clamped_permittivity_along_the_field": 25.6, "vibrations_that_give_most": [{"frequency_cm-1": 99, "part_pm_per_V": 3.1, "kinetic_energy": "54% on Nb, 33% on Y and 13% on O"}]}, "of_the_largest_n3r_over_the_permittivity": {"light_polarised": "at θ = 28° from z and φ = 112° from x", "field": "at θ = 28° from z and φ = 109° from x", "refractive_index": 2.052, "r_pm_per_V": 4.88, "electrons_part_pm_per_V": 0.14, "ions_part_pm_per_V": 4.74, "clamped_permittivity_along_the_field": 22.4, "vibrations_that_give_most": [{"frequency_cm-1": 99, "part_pm_per_V": 2.39, "kinetic_energy": "54% on Nb, 33% on Y and 13% on O"}]}, "r_pm_per_V": {"r33": 3.14, "r43": 2.45, "r32": 2.11, "r41": -1.65, "r11": -1.37, "r22": 1.31, "r31": -1.19, "r42": -0.93, "r12": 0.74, "r63": -0.68, "r52": -0.67, "r13": 0.63, "r61": 0.58, "r21": -0.54, "r51": -0.49, "r62": -0.43, "r23": -0.17, "r53": 0.11}, "electrons_parts_pm_per_V": {"r33": 0.14, "r43": 0.11, "r32": 0.11, "r41": 0.0, "r11": -0.09, "r22": -0.08}, "ions_parts_pm_per_V": {"r33": 2.99, "r43": 2.34, "r32": 2.0, "r41": -1.65, "r11": -1.28, "r22": 1.38}, "refractive_indices_for_light_polarised": {"at θ = 45° from z and φ = 49° from x": 2.028, "at θ = 70° from z and φ = −63° from x": 2.083, "at θ = 52° from z and φ = −170° from x": 2.089}}, "structure": {"cell": {"a": 8.298, "b": 8.341, "c": 8.4, "alpha": 70.84, "beta": 72.43, "gamma": 71.55}, "sites": [["Y", "1a", 0, 0, 0], ["Y", "1a", 0.0204, 0.8065, 0.6688], ["Y", "1a", 0.1928, 0.3597, 0.8846], ["Y", "1a", 0.2224, 0.1716, 0.547], ["Y", "1a", 0.3222, 0.9756, 0.2096], ["Y", "1a", 0.4964, 0.4984, 0.4829], ["Y", "1a", 0.5272, 0.3044, 0.1543], ["Y", "1a", 0.6888, 0.8657, 0.3792], ["Y", "1a", 0.715, 0.6658, 0.0452], ["Y", "1a", 0.8331, 0.4644, 0.6923], ["Y", "1a", 0.8868, 0.1964, 0.3512], ["Nb", "1a", 0.1001, 0.5956, 0.2815], ["Nb", "1a", 0.4001, 0.6835, 0.8271], ["Nb", "1a", 0.6059, 0.0815, 0.7666], ["O", "1a", 0.0108, 0.3782, 0.4073], ["O", "1a", 0.034, 0.2408, 0.7827], ["O", "1a", 0.0963, 0.1706, 0.1104], ["O", "1a", 0.1175, 0.0065, 0.4537], ["O", "1a", 0.1865, 0.802, 0.1727], ["O", "1a", 0.2107, 0.8894, 0.7831], ["O", "1a", 0.2713, 0.5255, 0.0262], ["O", "1a", 0.2862, 0.5992, 0.6936], ["O", "1a", 0.3163, 0.4416, 0.3597], ["O", "1a", 0.3969, 0.2278, 0.6747], ["O", "1a", 0.4436, 0.0749, 0.354], ["O", "1a", 0.4725, 0.1635, 0.9811], ["O", "1a", 0.5074, 0.8576, 0.8767], ["O", "1a", 0.5357, 0.7502, 0.2789], ["O", "1a", 0.5816, 0.6678, 0.6145], ["O", "1a", 0.6076, 0.5138, 0.9248], ["O", "1a", 0.6816, 0.417, 0.2542], ["O", "1a", 0.6988, 0.2913, 0.6364], ["O", "1a", 0.7441, 0.9874, 0.5636], ["O", "1a", 0.777, 0.0915, 0.1902], ["O", "1a", 0.8136, 0.9446, 0.8689], ["O", "1a", 0.9042, 0.7136, 0.1715], ["O", "1a", 0.9418, 0.5673, 0.8504], ["O", "1a", 0.9678, 0.6764, 0.486]], "relaxed_in": "r²SCAN", "starting_structure": "a guess, made by putting other elements into another crystal's structure, and relaxing or resizing it with learned potentials"}, "ground_state": {"method": "r²SCAN", "program": "dft", "energy_above_hull_meV_per_atom": 0, "magnetic_order": "none"}, "notes_on_the_results": {"notes": ["The electrons' response keeps r²SCAN's own gap, which is about 3.7 eV on its k-mesh, though a mesh can miss the band edges. The cell is clamped, as above its acoustic resonances, so the part that a piezoelectric strain adds is left out.", "The product n³r is largest for about the same light and field as r."]}, "run_times": {"this_property": ["r²SCAN DFPT Raman tensors and χ⁽²⁾ with their ground state (38 atoms, 2×2×2 k-mesh, further k-points of its own for the field's response): 5.8 min on 16 vCPUs (AMD EPYC).", "r²SCAN DFPT Γ-point phonons, permittivity and Born charges with their ground state (38 atoms, 3×3×3 k-mesh, further k-points of its own for the field's response): 6.2 min on 16 vCPUs (AMD EPYC).", "Together these used 3.2 vCPU-hours."]}}